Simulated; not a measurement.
{"property": "adsorption energy", "adsorbate": "Ru(chd)(CO)3", "adsorbate_name": "tricarbonyl(1,3-cyclohexadiene)ruthenium", "adsorbate_formula": "C9H8O3Ru", "surface": "bare RuAl(110)", "series": ["Adsorption of compounds of Ru on bare RuAl(110), changing the ligands"], "definition": "The energy of the slab with one adsorbate, less those of the relaxed clean slab and the free adsorbate, so that a negative one means binding. It has no zero-point, thermal or spin–orbit term.", "method": "Plane-wave PAW DFT, with a dipole correction and Gaussian smearing of 0.2 eV, extrapolated to none. r²SCAN+rVV10 relaxed the slabs at a cutoff of 570 eV with a shifted 2×2 mesh, and their energies are single points with a Γ-centred 3×3 mesh. rev-vdW-DF2 and vdW-DF2 each relaxed the lowest structure and its references again, with no search of its own (so a looser form may be lower in it) and with the slab scaled to its own lattice, at 510 eV (570 for vdW-DF2). The free adsorbate is in a box, at Γ with 0.01 eV of smearing, relaxed from a conformer that the learned potential OrbMol chose. The DFT code's cutoffs are the middle of a smooth edge, and its single points have its search for lower electronic states. The slab's runs have no spin, though r²SCAN+rVV10 would lower the clean one's free energy at this smearing by 0.04 eV by making it magnetic, which is probably an artefact.", "slab": "The slab was cut from the bulk crystal, with 4 atomic layers. The lowest 2 are held at the bulk's places. Its cell has 32 Ru and 32 Al, and one adsorbate on one side, which is 1.00 per nm².", "search": "The learned potential PET-MAD with D3 and another learned potential proposed poses from 240 starts and 48 further moves. DFT took a few steps in 14 trials, and went on to relax 2. The search was for the whole molecule, and didn't look for its reactions, whose products may lie much lower. A further search with PET-MAD, from 80 more starts, let the molecule's ligands slip on its metal, and DFT's trials include its best whole poses. Starts were put in contact, so a barrier may lie between the gas and a structure here.", "known_errors": "Against 16 measured energies of NH₃ and small organic molecules on Cu, Ag, Au and Pt, r²SCAN+rVV10 failed our check. It missed them by 0.22 eV on average (31% of their mean), always binding too strongly, and changes between like cases by 0.22 eV (42%). The other methods' errors in the energies were 11% in rev-vdW-DF2, 34% in vdW-DF2 and 55% in RPBE (4 cases). None of those adsorbates had Ru. Against the RPA on its own structures, on Cu, Ru, Mo and TiN, r²SCAN+rVV10 bound molecules more strongly by 0.42 eV on average (44%, in 38 cases), and atoms and radicals by 0.45 eV (12%, in 17). rev-vdW-DF2 did so by 21% and 13%. In 70 random cases, two searches that were at least as thorough as this one differed by over 0.05 eV in five (by up to 1.2 eV, or about 50%), and in a sixth only one of them found a minimum with the molecule whole. So a lower structure is missed in a few per cent or more. In 25 cases, 1.3 to 2 times the area moved the energy by 0.02 eV on average (1%), and 0.19 at most. On ten metallic faces two more held layers moved CO's and O's energies by 0.06 eV on average (2%), and by 0.13 at most.", "adsorption_energy_eV": {"r²SCAN+rVV10": -4.47, "rev-vdW-DF2": -3.9, "vdW-DF2": null}, "why_null": {"vdW-DF2": "It didn't keep this form in that functional. It is split into C8H8O2Ru (bonded to the surface's Al and Ru) and CO (bonded to the surface's Ru). Within the adsorbate 1 Ru–C bond opened."}, "agreement": "The 2 functionals agree on the sign. They span 0.57 eV, or 13% of r²SCAN+rVV10's value.", "log10_of_the_desorption_rate_per_s": {"about": "Only an estimate, which takes the binding energy for the barrier. Its prefactor of 1e16 per second is assumed, and could be off by two or three powers of ten. Each 0.1 eV of error in the energy is about another, and r²SCAN+rVV10 mostly binds too strongly, so the true rate is probably higher, and may lie outside the range. A reaction may come first.", "150 °C": {"r²SCAN+rVV10": -37, "range_over_the_functionals": [-37, -30]}, "300 °C": {"r²SCAN+rVV10": -23, "range_over_the_functionals": [-23, -18]}}, "in_r²SCAN+rVV10": {"geometry": {"about": "A bond here is a distance within 0.4 Å of the sum of two covalent radii, or 0.3 Å with H.", "binding": "3 of its C are each bonded to 1 Al and 2 Ru of the surface; its Ru is bonded to 2 Al of the surface; 3 of its O are each bonded to 1 Ru of the surface.", "bonds_to_the_surface": {"adsorbate C (which had bonds to 1 O and 1 Ru) to surface Ru": {"ang": [1.96, 2.06, 2.17, 2.17, 2.2, 2.26], "bond_index_ICOBI": [0.76, 0.59, 0.45, 0.38, 0.34, 0.27]}, "adsorbate Ru (which had bonds to 7 C) to surface Al": {"ang": [2.64, 2.67], "bond_index_ICOBI": [0.28, 0.17]}, "adsorbate O (which had bonds to 1 C) to surface Ru": {"ang": [2.19, 2.23, 2.23], "bond_index_ICOBI": [0.29, 0.26, 0.29]}, "adsorbate C (which had bonds to 1 O and 1 Ru) to surface Al": {"ang": [2.25, 2.31, 2.31], "bond_index_ICOBI": [0.36, 0.33, 0.34]}}, "height_of_its_lowest_C_over_the_outermost_Al_and_Ru_ang": 1.5, "its_most_changed_bonds_free_and_adsorbed_ang": {"Ru–C": [[1.914, 2.227], [1.907, 2.106], [1.914, 2.045], [2.223, 2.351]], "C–O": [[1.146, 1.237], [1.146, 1.237], [1.146, 1.234]], "C–C": [[1.434, 1.406], [1.415, 1.429], [1.514, 1.502], [1.433, 1.422]]}, "largest_move_in_the_slab_but_for_H_ang": {"Ru": 0.21}, "shortest_distance_to_its_periodic_images_ang": 4.47}, "parts_of_the_energy_eV": {"straining_the_slab": 0.43, "straining_the_adsorbate": 3.82, "between_its_periodic_images_without_the_slab": -0.01, "joining_the_two_in_those_shapes": -8.71}, "rVV10's_term_within_the_whole_eV": -0.99, "bader_charges_e": {"net_on_the_adsorbate's_atoms": -2.21, "at_its_closest_bonds_before_and_after": {"adsorbate Ru (which had bonds to 7 C)": [0.85, 0.31], "adsorbate O (which had bonds to 1 C)": [-1.19, -1.15], "surface Ru": [-1.84, -1.34], "adsorbate C (which had bonds to 1 O and 1 Ru)": [0.99, 0.31]}}, "dipole_of_the_free_adsorbate_debye": 3.11, "work_function_clean_and_covered_eV": [4.82, 4.25], "d_band_centre_of_the_clean_site_from_the_fermi_level_eV": {"Ru": -0.92}, "other_relaxed_structures": [{"binding": "It is split into C8H8O2Ru (bonded to the surface's Al and Ru) and CO (bonded to the surface's Ru). Within the adsorbate 1 Ru–C bond opened.", "energy_from_the_same_zero_eV": -3.94}], "structure": {"about": "In Å, from the slab's nearest atom, with z along the outward normal.", "cell_ang": [[11.907, 0.0, 0.0], [-5.954, 8.42, 0.0], [0.0, 0.0, 27.0]], "adsorbate": ["Ru 0.01 -2.23 1.98", "C 1.34 -3.33 4.60", "C 2.30 -2.22 4.15", "C 1.58 -1.16 3.36", "C 0.25 -0.81 3.66", "C -0.64 -1.87 4.00", "C -0.04 -3.16 4.00", "H 1.22 -3.31 5.69", "H 1.74 -4.31 4.35", "H 2.76 -1.73 5.01", "H 3.11 -2.63 3.56", "H 2.20 -0.38 2.92", "H -0.12 0.20 3.51", "H -1.70 -1.70 4.13", "H -0.70 -4.01 4.08", "C 1.45 -3.68 1.47", "O 2.37 -4.24 2.08", "C -1.27 -0.50 1.40", "O -2.22 -0.08 2.07", "C -1.46 -3.57 1.51", "O -2.33 -4.14 2.17"], "nearest_atoms_of_the_slab": ["Ru 0.00 0.00 0.00", "Ru 0.04 -4.26 0.09", "Ru -2.88 -4.24 0.00", "Ru 2.96 -4.24 -0.03", "Ru -2.93 0.00 -0.04", "Al -1.49 -2.13 -0.22", "Al 1.57 -2.02 -0.13", "Al -1.44 2.14 -0.16", "Al 1.50 -6.38 -0.16", "Ru 3.00 0.03 -0.12", "Al -1.42 -6.38 -0.15", "Al -1.45 0.00 -2.18", "Al -4.42 -2.13 -0.14", "Al 1.53 -4.23 -2.19", "Al 4.48 -2.12 -0.13", "Al -1.46 -4.23 -2.20", "Al -4.45 -6.31 -0.10"]}}, "as_the_other_functionals_relaxed_it": {"rev-vdW-DF2": {"lattice_longer_by_percent": 0.5, "bond_from_its_C_to_Ru_ang": 1.97}}, "orbital_levels_from_the_vacuum_eV": {"about": "An empty level within 1.2 eV of the vacuum is left out.", "r²SCAN+rVV10": {"free_adsorbate": {"highest_filled": -5.76, "lowest_empty": -1.55}}}, "runs_below": "They are those on the slab with its adsorbate, and any that ran out of memory. The references' had like inputs, and are left out with their warnings. The first steps were stopped after six on purpose, which the DFT code can call a failure.", "run_times": ["relaxations with a learned potential, and not DFT (85 atoms): 46 s on one shared H100.", "search for poses with the learned potential PET-MAD-S 1.6.0 and D3, 2 runs (85 atoms): 873 to 969 s each on 16 vCPUs (AMD EPYC).", "r²SCAN+rVV10 first steps from several poses in the DFT code, 4 runs (85 atoms): 260 to 620 s each on 8 vCPUs (AMD EPYC).", "r²SCAN+rVV10 relaxation, 2 runs (85 atoms): 167 to 499 s each on 8 vCPUs (AMD EPYC).", "r²SCAN+rVV10 single point, 2 runs (85 atoms): 214 to 554 s each on 8 vCPUs (AMD EPYC).", "rev-vdW-DF2 relaxation (85 atoms): 205 s on 8 vCPUs (AMD EPYC).", "rev-vdW-DF2 single point (85 atoms): 84 s on 8 vCPUs (AMD EPYC).", "vdW-DF2 relaxation (85 atoms): 657 s on 8 vCPUs (AMD EPYC).", "vdW-DF2 single point (85 atoms): 126 s on 8 vCPUs (AMD EPYC)."]}